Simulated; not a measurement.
{"fragment": "Ti(CH3NCH2)(N(CH3)2)2Cp", "formula": "TiC11H22N3", "abbreviations": {"Cp": "cyclopentadienyl, C5H5"}, "face": "TiN(100)", "about": "Part of a network of reactions for the thermal atomic layer deposition of TiN on itself. The slab was cut from the crystal at rev-vdW-DF2's lattice (a = 4.230 Å), and is 6.4 Å thick, with its lowest 50% of atoms held and N and Ti outermost. In rev-vdW-DF2 it had the lowest surface energy of 6 endings with the film's own formula, of 6 low-index faces that aren't polar, each in its smallest cell. In rev-vdW-DF2's tests of this slab with Cl, CO and an adatom, a finer k-mesh than the energies' moved an energy of adsorption by up to 0.03 eV (1.4%), a wider cell (where the site was the same) by 0.010 eV (0.5%), and more held layers by 0.12 eV (6.2%), where the percentages are of those energies' mean size. Its low work function can bring the program's warning of density in the vacuum, but 7.5 Å more vacuum moved the energies of NH₃, NH₂ and Br by under 0.001 eV (0.1% of their binding). Vibrations are taken on a rigid slab, so by the reduced mass the stretch of a bond to one of its N, other than H's, can be a quarter or more too low.", "method": "Plane-wave PAW DFT. rev-vdW-DF2 made the structures and vibrations, from starts that learned potentials proposed, and r²SCAN+rVV10, optB88-vdW and RPBE are single points on those structures. optB88-vdW is close kin to rev-vdW-DF2, so their agreement shows little, and RPBE has no dispersion, so it binds large fragments too weakly. A star marks what is adsorbed. Each fragment is alone in its cell on a clean face, where a film that grows is crowded and rough. Energies are electronic, with no zero-point energy unless they say so. The slab is Ti60N60, with its lowest 60 atoms held, in a cell of 1.34 nm² by 27.5 Å, with a dipole correction. Its k-mesh is 2×2 shifted for structures and 2×2 shifted for energies, which are extrapolated from a Gaussian smearing of 0.2 eV. Each energy had a search for lower electronic states. rev-vdW-DF2's also tested for a magnet, and the other methods have spin only where it found one. Free molecules and solids were relaxed in rev-vdW-DF2 too, in cells and meshes of their own, and each method has one cutoff for them and the slab. Atoms count as bonded within 1.22 times the sum of their covalent radii plus 0.1 Å, and hollows of different stacking aren't told apart. Wavenumbers are with the slab held still, so by the reduced mass the stretch of a bond to one of its atoms is too low, by up to about half where that atom is much the lighter.", "search": "The learned potential PET-MAD relaxed 112 starts, which were made by docking it at random sites. It then tried 96 changes to the lowest. Another learned potential relaxed 144 more starts. DFT relaxed 3 of the proposed structures.", "known_errors": ["Against 9 binding energies of H, O and small molecules on Ru, Rh and Ir, derived from measurements, the mean absolute error was 0.33 eV (29% of the mean size) in rev-vdW-DF2, 0.49 (43%) in r²SCAN+rVV10, 0.33 (29%) in optB88-vdW and 0.29 (25%) in RPBE. In rev-vdW-DF2, all of them were too strong. RPBE's error is mostly that of NH₃ and two alkanes, which it binds too weakly or not at all. In rev-vdW-DF2, 7 differences between them of over 0.2 eV (0.61 on average) were 25% off, and 100% had the right sign. So rev-vdW-DF2 missed our pass mark (0.2 eV and 25%, with differences under 50% off and 85% right in sign). Trends between faces are barely tested. No measured case had a halogen, a precursor or a large ligand, or was on Mo or a compound.", "In all 26 whole reactions that were checked against tabulated enthalpies (of metal halides, carbonyls and RuO₄), all four methods put the way from the gaseous precursor to the film too far uphill, by a mean 1.6 to 1.9 eV a molecule (47% to 57% of the mean size). Their spread doesn't show this error, and how it's shared among the steps is unknown.", "A random 75 early fragments were searched again, about three times as hard and from another seed. In rev-vdW-DF2 that found a state over 0.1 eV lower (3% of a mean formation energy) in 6 of them, by at most 0.8 eV. The larger ones among them had had about 50 to 65 starts on PET-MAD, where later ones have 112."], "first_starts_that_became_something_else_on_PET-MAD": {"Ti(N(CH3)2)2(Cp)* + CH3NCH2*": 6, "Ti(CH3NCH2)(N(CH3)2)(Cp)* + N(CH3)2*": 3, "Ti(CH3N(CH3)CH2NCH3)(N(CH3)2)(Cp)*": 2, "Ti(CH3NCH2)(N(CH3)2)2* + (Cp)*": 1}, "formation_energy_eV": {"reaction": "Ti(solid) + 11 CH4(g) + 3 NH3(g) → Ti(CH3NCH2)(N(CH3)2)2(Cp)* + 15.5 H2(g)", "rev-vdW-DF2": 7.93, "r²SCAN+rVV10": 8.72, "optB88-vdW": 7.32, "RPBE": 13.36, "range": "6.04 eV, 65% of their mean size (1.40 eV without RPBE)", "signs": "agree"}, "in_rev-vdW-DF2": {"bonded": "Ti to 1 N and 4 Ti; C to 1 Ti; N to 1 Ti (×2)", "bonds_to_the_slab_Å": {"Ti1–N(s)": [2.08], "Ti1–Ti(s)": [3.01, 3.03, 3.1, 3.23], "C2–Ti(s)": [2.37], "N14–Ti(s)": [2.17], "N23–Ti(s)": [2.17]}, "own_bonds_Å": {"Ti1–C2": 2.33, "Ti1–N5": 1.86, "C2–N5": 1.42, "N5–C6": 1.44, "Ti1–N14": 2.33, "C10–N14": 1.47, "N14–C15": 1.47, "Ti1–N23": 2.21, "C19–N23": 1.47, "N23–C24": 1.46, "Ti1–C30": 2.38, "C28–C30": 1.41, "C30–C32": 1.45, "C32–C34": 1.43, "C28–C36": 1.41, "C34–C36": 1.4}, "bader_charge_e": -0.87, "bader_charges_e": {"Ti1": 1.81, "C2": -0.05, "N5": -1.11, "C6": 0.37, "C10": 0.31, "N14": -1.13, "C15": 0.31, "C19": 0.31, "N23": -1.14, "C24": 0.3, "C28": -0.04, "C30": -0.22, "C32": -0.27, "C34": -0.08, "C36": -0.05}, "work_function_eV": {"clean": 3.18, "with_it": 3.49}, "d_band_centre_of_the_bonded_atoms_when_clean_eV": 0.79, "largest_move_of_a_slab_atom_Å": 0.19, "wavenumbers_cm-1": "65 68 76 96 108 120 131 144 152 163 177 186 191 193 205 223 239 242 254 267 267 270 279 286 308 318 332 356 358 422 437 448 508 510 571 590 596 631 657 708 724 788 818 833 870 901 913 917 985 992 1012 1019 1025 1045 1054 1057 1059 1060 1084 1096 1105 1105 1116 1145 1171 1185 1194 1215 1219 1312 1343 1362 1366 1382 1390 1394 1408 1408 1414 1417 1423 1431 1432 1438 1440 1441 1449 1458 1464 2753 2783 2788 2791 2803 2811 2866 2884 2885 2898 2903 2921 2988 3043 3057 3060 3069 3077 3079 3082 3104 3122", "poses_and_their_eV_above_it_on_the_structures_mesh": [["Ti to 1 N and 4 Ti; C to 1 Ti; N to 1 Ti (×2)", 0.0], ["H to 1 Ti; N to 1 Ti (×3)", 0.27], ["Ti to 1 N and 4 Ti; C to 1 Ti; N to 1 Ti (×3)", 0.45]], "structure_Å": "Ti1 0.00 0.00 2.20; C2 -2.01 1.16 2.35; H3 -3.04 0.74 2.35; H4 -2.13 2.27 2.35; N5 -1.22 0.70 3.43; C6 -1.60 0.95 4.79; H7 -2.58 0.49 5.01; H8 -1.70 2.04 4.97; H9 -0.85 0.54 5.48; C10 -2.37 -2.00 2.79; H11 -2.32 -1.97 3.90; H12 -2.97 -2.91 2.53; H13 -2.91 -1.12 2.44; N14 -1.03 -2.09 2.20; C15 -0.49 -3.35 2.72; H16 0.52 -3.57 2.34; H17 -1.16 -4.20 2.44; H18 -0.43 -3.35 3.83; C19 0.60 3.00 2.76; H20 1.16 3.92 2.48; H21 0.62 2.95 3.87; H22 -0.43 3.10 2.43; N23 1.25 1.82 2.18; C24 2.64 1.86 2.66; H25 3.15 2.78 2.28; H26 2.67 1.93 3.76; H27 3.20 0.97 2.35; C28 2.34 -0.53 4.72; H29 2.09 -0.08 5.68; C30 1.42 -1.06 3.80; H31 0.41 -1.36 4.07; C32 2.17 -1.55 2.65; H33 1.84 -2.38 2.03; C34 3.55 -1.32 2.96; H35 4.39 -1.64 2.34; C36 3.65 -0.70 4.21; H37 4.57 -0.38 4.69; Ti(s) -1.03 -1.96 0.04; Ti(s) 1.17 1.72 0.01; Ti(s) 1.95 -1.23 -0.06; Ti(s) -1.78 0.99 0.00; N(s) 0.08 -0.12 0.12"}, "run_times": ["a search for a fragment's poses with the learned potential PET-MAD (157 atoms): 1,398 s on 16 vCPUs (AMD EPYC).", "relaxations with a learned potential, and not DFT (157 atoms): 42 s on one shared H100.", "rev-vdW-DF2 relaxation of a slab, 4 runs (120 to 157 atoms): 53 to 861 s each on 16 vCPUs (AMD EPYC, Intel Xeon).", "rev-vdW-DF2 single point on a slab, with a search for lower electronic states, 3 runs (120 to 157 atoms): 42 to 694 s each on 16 vCPUs (AMD EPYC, Intel Xeon).", "r²SCAN+rVV10 single point on a slab, with a search for lower electronic states, 2 runs (120 to 157 atoms): 278 to 413 s each on 16 vCPUs (AMD EPYC, Intel Xeon).", "optB88-vdW single point on a slab, with a search for lower electronic states, 2 runs (120 to 157 atoms): 58 to 111 s each on 16 vCPUs (AMD EPYC, Intel Xeon).", "RPBE single point on a slab, with a search for lower electronic states, 2 runs (120 to 157 atoms): 42 to 113 s each on 16 vCPUs (AMD EPYC, Intel Xeon).", "rev-vdW-DF2 force constants of an adsorbate by finite differences in the DFT code, 7 runs (157 atoms): 805 to 1,887 s each on 16 vCPUs (AMD EPYC, Intel Xeon)."]}